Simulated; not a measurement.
{"formula": "CuNiRhS4", "space_group": "Imma", "property": "relaxed structure and formation energy", "method": {"name": "r²SCAN", "program": "dft", "known_error": "On compounds other than oxides and halides in our tests, it missed measured formation enthalpies by 0.06 eV per atom and volumes by 1.6% on average. Its competing phases and elements may have used any of our builds. Put on one zero, their energies agreed within 0.13 meV per atom in nine of ten, but about one magnetic run in fifty ended in another state."}, "notes": ["A learned potential took the relaxation's first steps, and DFT finished it. No distortion of lower symmetry was looked for, except any that an order of spins or orbitals brings, so the crystal may be unstable against one.", "The hull is built from a list of measured and predicted phases of these elements, in the same method. Most of those were relaxed by a learned potential and then loosely by DFT, which in a few left the potential's cell as it was.", "In our tests the cohesive energies of 22 transition metals missed by 0.4 eV per atom on average, and a compound carries its elements' errors in proportion.", "The states at the Fermi level are averaged over about 0.1 eV.", "A label such as S1 counts that element's sites, in the structure's order.", "Our list of phases has no other structure of this formula, so none was compared."], "values": {"formation_energy_eV_per_atom": -0.514, "energy_above_hull_meV_per_atom": 0, "cohesive_energy_eV_per_atom": 4.2, "band_gap_eV": 0.0, "states_at_fermi_level_per_eV_per_atom": 0.31, "unenhanced_sommerfeld_coefficient_mJ_per_K2_per_mol_of_atoms": 0.73, "density_g_per_cm3": 5.18, "volume_Å3_per_atom": 16.2, "magnetic_order": "none", "dimensions_of_bonding": 3, "is_polar": false, "nearest_neighbours_Å": {"Cu–S": 2.26, "Ni–S": 2.28, "Rh–S": 2.35}, "neighbours": {"Cu": "4 S (2 at 2.26 and 2 at 2.29 Å) [CuS₄ tetrahedron]", "Ni": "6 S (2 at 2.28 and 4 at 2.30 Å) [NiS₆ octahedron, angles 84 to 96°]", "Rh": "6 S (4 at 2.35 and 2 at 2.36 Å) [RhS₆ octahedron, angles 83 to 97°]", "S1": "1 Cu at 2.29 Å, 2 Ni at 2.30 Å and 1 Rh at 2.36 Å", "S2": "1 Cu at 2.26 Å, 1 Ni at 2.28 Å and 2 Rh at 2.35 Å"}, "shortest_distances_of_other_pairs_Å": {"Ni–Ni": 3.42, "Ni–Rh": 3.42, "Rh–Rh": 3.44, "Cu–Ni": 3.99}, "lowest_mixture_of_other_formulas": [{"formula": "CuNi2S4", "space_group": "Fd-3m", "share_of_atoms": 0.5, "formation_energy_eV_per_atom": -0.431, "structure_is_by_analogy": true}, {"formula": "CuRh2S4", "space_group": "Fd-3m", "share_of_atoms": 0.5, "formation_energy_eV_per_atom": -0.576, "structure_is_from": "the Materials Project"}], "energy_above_that_mixture_meV_per_atom": -10}, "structure": {"cell": {"a": 6.835, "b": 6.874, "c": 9.653}, "sites": [["Cu", "4e", 0, 0.25, 0.6239], ["Ni", "4c", 0.25, 0.25, 0.25], ["Rh", "4a", 0, 0, 0], ["S", "8h", 0, 0.0265, 0.2435], ["S", "8i", 0.2328, 0.25, 0.0142]], "relaxed_in": "r²SCAN", "before_relaxation": {"source": "a calculated one from the Alexandria database", "space_group": "Imma", "cell": {"a": 6.885, "b": 6.929, "c": 9.715}, "sites": [["Cu", "4e", 0, 0.25, 0.6249], ["Ni", "4c", 0.25, 0.25, 0.25], ["Rh", "4a", 0, 0, 0], ["S", "8h", 0, 0.0277, 0.2434], ["S", "8i", 0.2321, 0.25, 0.0144]]}}, "notes_on_the_results": {"notes": ["Through its 4 S, Cu shares corners with 6 Ni and 6 Rh. Through its 6 S, Ni shares edges with 2 Ni and 4 Rh, and corners with 6 Cu. Through its 6 S, Rh shares edges with 4 Ni and 2 Rh, and corners with 6 Cu.", "The formation energy is relative to fcc Cu, ferromagnetic fcc Ni, fcc Rh and orthorhombic S₈.", "The relaxed crystal is itself among the listed phases, one from Alexandria.", "No lower state came from starting with parallel or opposed spins."]}, "run_times": {"relaxation_and_ground_state": ["The learned potential PET-OMat, first guess at the structure, which DFT may not use (14 atoms): 12 s on 4 vCPUs (AMD EPYC).", "r²SCAN single point, 3 runs (14 atoms): from 13 s (192 k-points, light settings) to 19 s (48 k-points, spin-polarised) on 4 vCPUs (AMD EPYC), summing to 50 s.", "r²SCAN single point, 9 runs: from 8 s (14 atoms, 192 k-points, spin-polarised, light settings) to 39 s (28 atoms, 96 k-points, spin-polarised, light settings) on 16 vCPUs (AMD EPYC), summing to 2.8 min.", "r²SCAN relaxation (14 atoms, 192 k-points, 5 steps): 12 s on 16 vCPUs (AMD EPYC).", "r²SCAN single point with band energies (14 atoms, 192 k-points, bands at 176 k-points): 15 s on 16 vCPUs (AMD EPYC).", "Together these used 56 vCPU-minutes."]}}